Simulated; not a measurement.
{"formula": "RbSmGeS4", "space_group": "P2_1/m", "property": "effective masses", "method": {"name": "r²SCAN+rVV10 without spin–orbit coupling or phonons, as the bare bands' conductivity masses, averaged over each edge's carriers at 300 K", "program": "Our DFT code and BoltzTraP2 26.3.1", "known_error": "We have no test with 4f electrons in the core, and in our tests against HSE06 with spin–orbit coupling, r²SCAN's mean masses were 8% off for the electrons of 12 semiconductors and 13% off for the holes of nine, which were mostly too light."}, "notes": ["A carrier's mass is the harmonic mean over directions.", "The distance to the next band is the least at one k-point, among the states within 0.1 eV of the edge.", "Real 4f levels, which are left out, can lie within the gap, and then take the place of a band edge.", "Coordinates of k are in the reciprocal axes of the conventional cell.", "The remaining notes are on the crystal's structure and ground state.", "Sm is calculated as trivalent, with its 4f electrons held in the core, so their moment and levels are left out. Its PAW file is pslibrary's, regenerated with an added f projector that was set by agreement with VASP.", "Sm's empty 4f level may really lie below the conduction band, and narrow the gap.", "The gap in r²SCAN+rVV10 is usually too narrow, unless a real 4f level lies inside it."], "values": {"electron_mass_mₑ": 0.86, "electron_masses_by_direction_mₑ": {"along b": 0.46, "at 2° from a": 0.8, "at 2° from the normal to the ab plane": 21}, "electron_density_of_states_mass_mₑ": 1.8, "effective_density_of_conduction_states_at_300_K_per_cm3": 5.9e+19, "conduction_bottom_at": "zone-boundary point k = (0.5, 0, 0)", "distance_to_the_next_conduction_band_eV": 0.42, "hole_mass_mₑ": 0.96, "hole_masses_by_direction_mₑ": {"along b": 0.35, "at 5° from a": 4.7, "at 5° from the normal to the ab plane": 10}, "hole_density_of_states_mass_mₑ": 2.1, "effective_density_of_valence_states_at_300_K_per_cm3": 7.6e+19, "valence_top_at": "Γ", "distance_to_the_next_valence_band_eV": 0.25}, "structure": {"cell": {"a": 6.5, "b": 6.651, "c": 8.927, "beta": 108.36}, "sites": [["Rb", "2e", 0.2379, 0.25, 0.4383], ["Sm", "2e", 0.2705, 0.25, 0.9484], ["Ge", "2e", 0.7171, 0.25, 0.8242], ["S", "2e", 0.9137, 0.25, 0.6663], ["S", "2e", 0.9228, 0.25, 0.0734], ["S", "4f", 0.4899, 0.5067, 0.7887]], "relaxed_in": "r²SCAN+rVV10", "starting_structure": "a calculated one from the Alexandria database"}, "ground_state": {"method": "r²SCAN+rVV10", "program": "our DFT code", "energy_above_hull_meV_per_atom": 0, "magnetic_order_without_4f_moments": "none"}, "run_times": {"this_property": ["Our DFT code, r²SCAN+rVV10 single point with band energies, 6 runs (14 atoms, 24 k-points): from 7 s (bands at 254 k-points) to 30 s (bands at 320 k-points) on 16 vCPUs, summing to 1.9 min.", "Our DFT code, r²SCAN+rVV10 single point with band energies (14 atoms, 24 k-points, bands at 1 k-point): 12 s on 4 vCPUs (Intel Xeon).", "BoltzTraP2, band interpolation and Boltzmann transport (14 atoms, 6 bands, 742 irreducible k-points): 27 s on 4 vCPUs (AMD EPYC).", "Together these used 33 vCPU-minutes."]}}